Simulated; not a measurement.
{"formula": "ZnMnF5", "space_group": "C2/c", "property": "phonon spectrum", "method": {"name": "harmonic phonons by finite displacements in r²SCAN+U", "program": "Our DFT code for the forces and phonopy 4.13 for the interpolation, with our own scripts for the force constants and sums", "known_error": "In our tests of r²SCAN, 11 of 136 crystals with a measured structure had an imaginary mode, and in 7 crystals whose lowest mode was at 20i to 73i cm⁻¹, VASP's lay within 9 cm⁻¹ of it."}, "notes": ["The force constants are from frozen waves at 10 distinct wavevectors, on a superlattice that is at least 11 Å across.", "The LO–TO splitting is from Born charges and ε∞ found by perturbation theory in our DFT code with PBEsol+U, on the crystal as relaxed in PBEsol+U, with a U of 3.9 eV on Mn, so the longitudinal modes and the highest frequency are less sure than the rest.", "The optical frequencies at Γ are without the shift of the longitudinal modes.", "The zone's boundary is listed only where a wave doubles the cell.", "The dispersion's lines are in the reciprocal axes of the conventional cell, and run from Γ up to the wave that doubles the primitive cell. A point with * is interpolated, which is least sure for the lowest branches, and can make a real mode imaginary. At ζ = 0 the longitudinal modes have their shift for that direction. A mode with * that lies below the lowest calculated one may be the interpolation's own error.", "A negative frequency is an imaginary one.", "Wavevectors q are in the reciprocal axes of the conventional cell.", "The remaining notes are on the crystal's structure and ground state.", "In our tests on five chlorides and bromides, the gap in r²SCAN with a U was up to 1.5 eV too narrow. We have tested no fluoride, whose gap may be several eV too narrow.", "r²SCAN+U can choose the wrong magnetic order, or give one to a crystal that really has none."], "caution": "Some of these results are doubtful; see the notes after them.", "values": {"has_imaginary_modes": true, "most_imaginary_frequency_cm-1": -17, "most_imaginary_at": "q = (0, 1/2, 0)", "highest_frequency_cm-1": 709, "optical_frequencies_at_gamma_cm-1": [27, 62, 66, 86, 92, 129, 134, 138, 148, 150, 176, 182, 200, 201, 210, 212, 225, 226, 235, 249, 267, 267, 291, 292, 296, 333, 342, 351, 358, 362, 371, 418, 439, 540, 543, 600, 602, 609, 642], "highest_longitudinal_frequency_at_gamma_cm-1": 709, "frequencies_at_zone_boundary_cm-1": {"q = (1/2, 1/2, 0)": [-11, 30, 77, 78, 90, 95, 113, 116, 124, 134, 142, 144, 158, 164, 175, 187, 201, 205, 205, 215, 227, 234, 241, 266, 281, 288, 300, 313, 325, 327, 334, 355, 371, 383, 424, 487, 554, 569, 588, 603, 616, 687], "q = (1, 0, 0)": [34, 69, 70, 82, 94, 106, 108, 111, 118, 136, 140, 154, 176, 181, 183, 192, 201, 211, 212, 214, 216, 224, 249, 257, 263, 283, 290, 291, 353, 357, 360, 365, 367, 383, 447, 534, 541, 546, 590, 597, 616, 639], "q = (1/2, 1/2, 1/2)": [39, 60, 69, 88, 93, 97, 109, 114, 122, 125, 138, 144, 157, 159, 184, 191, 199, 202, 219, 220, 230, 230, 257, 269, 270, 282, 292, 316, 325, 325, 345, 347, 374, 375, 432, 473, 567, 571, 594, 601, 644, 649], "q = (0, 0, 1/2)": [45, 45, 62, 62, 78, 78, 100, 100, 106, 106, 131, 131, 162, 162, 187, 187, 222, 222, 230, 230, 235, 235, 256, 256, 278, 278, 305, 305, 344, 344, 363, 363, 377, 377, 427, 427, 544, 544, 606, 606, 647, 647], "q = (1, 0, 1/2)": [67, 67, 85, 85, 103, 103, 119, 119, 130, 130, 148, 148, 161, 161, 193, 193, 203, 203, 213, 213, 222, 222, 254, 254, 262, 262, 317, 317, 335, 335, 363, 363, 374, 374, 481, 481, 549, 549, 593, 593, 637, 637]}, "dispersion_cm-1": {"(ζ, 0, 0)": {"ζ = 0": [0, 0, 0, 27, 62, 66, 86, 91, 129, 134, 138, 148, 150, 176, 182, 201, 203, 210, 225, 226, 229, 249, 253, 267, 267, 291, 292, 299, 333, 342, 351, 358, 363, 371, 418, 439, 541, 543, 600, 609, 642, 709], "ζ = 1/2": [41, 50, 55, 68, 81, 81, 87, 104, 124, 133, 141, 157, 167, 168, 187, 193, 200, 211, 216, 224, 225, 234, 241, 270, 270, 285, 289, 306, 330, 341, 359, 362, 370, 382, 451, 455, 541, 565, 603, 605, 606, 682], "ζ = 1": [34, 69, 70, 82, 94, 106, 108, 111, 118, 136, 140, 154, 176, 181, 183, 192, 201, 211, 212, 214, 216, 224, 249, 257, 263, 283, 290, 291, 353, 357, 360, 365, 367, 383, 447, 534, 541, 546, 590, 597, 616, 639]}, "(0, ζ, 0)": {"ζ = 0": [0, 0, 0, 27, 62, 66, 86, 91, 129, 134, 138, 150, 152, 176, 193, 200, 210, 212, 220, 225, 226, 235, 249, 267, 267, 291, 295, 296, 333, 342, 358, 359, 362, 390, 418, 439, 540, 600, 601, 602, 609, 678], "ζ = 5/12*": [-21, 54, 67, 84, 87, 92, 106, 110, 113, 130, 137, 153, 162, 164, 174, 178, 194, 217, 219, 227, 229, 235, 240, 264, 277, 279, 284, 307, 328, 328, 341, 370, 372, 382, 436, 443, 567, 587, 597, 606, 632, 657], "ζ = 1/2": [-17, 64, 73, 87, 92, 98, 105, 109, 113, 129, 141, 157, 161, 169, 173, 177, 191, 213, 220, 222, 227, 235, 239, 262, 275, 279, 289, 307, 326, 327, 344, 370, 370, 386, 437, 451, 569, 585, 596, 608, 634, 648], "ζ = 1": [34, 69, 70, 82, 94, 106, 108, 111, 118, 136, 140, 154, 176, 181, 183, 192, 201, 211, 212, 214, 216, 224, 249, 257, 263, 283, 290, 291, 353, 357, 360, 365, 367, 383, 447, 534, 541, 546, 590, 597, 616, 639]}, "(0, 0, ζ)": {"ζ = 0": [0, 0, 0, 27, 66, 72, 86, 91, 129, 138, 139, 148, 153, 176, 182, 201, 210, 210, 223, 225, 226, 246, 249, 267, 267, 291, 292, 333, 337, 342, 351, 358, 371, 389, 418, 439, 543, 545, 600, 609, 642, 649], "ζ = 1/4*": [22, 42, 44, 51, 68, 71, 92, 92, 119, 124, 133, 142, 159, 173, 179, 193, 217, 219, 226, 227, 228, 243, 248, 266, 270, 286, 294, 321, 339, 349, 353, 363, 372, 385, 420, 435, 543, 544, 603, 608, 644, 649], "ζ = 1/2": [45, 45, 62, 62, 78, 78, 100, 100, 106, 106, 131, 131, 162, 162, 187, 187, 222, 222, 230, 230, 235, 235, 256, 256, 278, 278, 305, 305, 344, 344, 363, 363, 377, 377, 427, 427, 544, 544, 606, 606, 647, 647]}}, "density_of_states": {"bin_width_cm-1": 40, "percent_of_modes": [1, 8, 11, 11, 8, 14, 7, 7, 8, 6, 2, 2, 1, 2, 5, 5, 2, 0], "percent_imaginary": 0.1}, "mean_frequency_cm-1": null, "zero_point_energy_meV_per_atom": null, "vibrational_entropy_J_per_K_mol_atoms": null, "isochoric_heat_capacity_J_per_K_mol_atoms": null}, "structure": {"cell": {"a": 8.632, "b": 5.965, "c": 7.848, "beta": 118.87}, "sites": [["Zn", "4e", 0, 0.4747, 0.25], ["Mn", "4a", 0, 0, 0], ["F", "4e", 0, 0.1435, 0.25], ["F", "8f", 0.0309, 0.2984, 0.9492], ["F", "8f", 0.2409, 0.0387, 0.642]], "relaxed_in": "r²SCAN+U (U = 1.7 eV on Mn)", "starting_structure": "a calculated one from the Materials Project"}, "ground_state": {"method": "r²SCAN+U", "program": "our DFT code", "energy_above_hull_meV_per_atom": 34, "magnetic_order": "antiferromagnetic"}, "notes_on_the_results": {"notes": ["There are imaginary modes at 2 of the 10 wavevectors that were calculated. The lowest calculated mode is 17i cm⁻¹ at q = (0, 1/2, 0). It has 45% of its kinetic energy on F, 38% on Zn and 17% on Mn, and moves the atoms mostly along c. So the crystal would probably distort at 0 K, unless zero-point motion prevents it. Heat can make such a structure stable, which harmonic phonons can't show.", "The sums over the modes don't count as values, since they need every mode to be real. With every imaginary mode, which is 0.1% of all, taken as a real one of the same size, the sums over the zone give a mean frequency of 273 cm⁻¹, a zero-point energy of 50.8 meV per atom, and at 298 K an entropy of 25.7 and a heat capacity of 21.0 J/(K·mol of atoms).", "The forces are those of its calculated antiferromagnetic order at 0 K."]}, "run_times": {"this_property": ["Our DFT code, r²SCAN+U single point, 154 runs (spin-polarised): from 28 s (28 atoms, 96 k-points) to 4.0 min (56 atoms, 48 k-points) on 16 vCPUs (Intel Xeon), summing to 4.4 h.", "Our DFT code, PBEsol+U single point, 2 runs (28 atoms, 30 k-points, spin-polarised): 11 to 17 s each on 4 vCPUs (AMD EPYC).", "Our DFT code, PBEsol+U single point (28 atoms, 120 k-points, spin-polarised): 17 s on 16 vCPUs (AMD EPYC).", "Our DFT code, PBEsol+U search for the lowest filling of the orbitals (28 atoms, 8 k-points, spin-polarised, light settings): 10 s on 4 vCPUs (AMD EPYC).", "Our DFT code, PBEsol+U relaxation (28 atoms, 30 k-points, spin-polarised, 6 steps): 17 s on 16 vCPUs (AMD EPYC).", "Our DFT code, PBEsol+U single point with band energies, 2 runs (28 atoms, 120 k-points, spin-polarised): 21 s (bands at 20 k-points) and 31 s (bands at 85 k-points) on 16 vCPUs (AMD EPYC).", "Our DFT code, PBEsol+U DFPT permittivity and Born charges with their ground state (28 atoms, 48 k-points, further k-points of its own for the field's response, spin-polarised): 48 s on 16 vCPUs (AMD EPYC).", "phonopy, phonon spectrum and thermal properties from given force constants (14 atoms): 9 s on 4 vCPUs (AMD EPYC).", "phonopy, phonon density of states from given force constants (14 atoms): 5 s on 4 vCPUs (AMD EPYC).", "phonopy, phonon dispersion from given force constants (14 atoms): 3 s on 4 vCPUs (AMD EPYC).", "Together these used 71 vCPU-hours."]}}